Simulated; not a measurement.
{"formula": "Cs3Cu2I5", "space_group": "Pnma", "property": "relaxed structure and ground state", "method": {"name": "BLYP", "program": "dft", "in_general": "The crystal is relaxed with density functional theory in a plane-wave PAW code, using BLYP, a GGA functional, with spin. DFT starts from a learned potential's guess (PET-MAD or PET-OMat) where that lies near the starting structure, and from the starting structure too where the guess goes far. A few collinear magnetic orders are tried wherever a moment survives, and the relaxation keeps the starting symmetry unless such an order lowers it. All this is at 0 K, for perfectly ordered crystals, without zero-point energy, spin–orbit coupling, a Hubbard U or long-range dispersion forces.", "caveats": ["Spin–orbit coupling, which is left out, may narrow this gap. In our tests on 207 iodides, pooled over methods from PBE and r²SCAN to hybrids and G₀W₀, it took 0.2 eV off the gap in the median, and up to 0.5."]}, "values": {"volume_Å3_per_atom": 52.0, "density_g_per_cm3": 3.71, "formation_energy_eV_per_atom": -1.082, "band_gap_eV": 2.17, "least_direct_gap_eV": 2.17, "magnetic_order": "none"}, "structure": {"cell": {"a": 10.965, "b": 12.085, "c": 15.698}, "sites": [["Cs", "4c", 0.0866, 0.25, 0.0303], ["Cs", "8d", 0.0468, 0.5122, 0.3253], ["Cu", "4c", 0.2046, 0.25, 0.468], ["Cu", "4c", 0.2515, 0.25, 0.6293], ["I", "4c", 0.1713, 0.25, 0.7853], ["I", "4c", 0.2959, 0.25, 0.3133], ["I", "4c", 0.4667, 0.25, 0.0122], ["I", "8d", 0.1916, 0.5599, 0.0632]], "relaxed_in": "BLYP", "starting_structure": "a measured one from the Crystallography Open Database", "before_relaxation": {"space_group": "Pnma", "cell": {"a": 10.174, "b": 11.653, "c": 14.362}, "sites": [["Cs", "4c", 0.0948, 0.25, 0.0506], ["Cs", "8d", 0.0524, 0.5103, 0.3217], ["Cu", "4c", 0.2125, 0.25, 0.4527], ["Cu", "4c", 0.2409, 0.25, 0.6299], ["I", "4c", 0.1574, 0.25, 0.7931], ["I", "4c", 0.3012, 0.25, 0.2837], ["I", "4c", 0.4682, 0.25, 0.0108], ["I", "8d", 0.1918, 0.5609, 0.0516]]}}, "measured": ["Measured at an unlisted temperature: a = 10.174 Å, b = 11.653 Å and c = 14.362 Å (Jiang et al., RSC Advances, 2023; COD 7246300). The relaxed volume is 22.2% larger. In the measured cell, the relaxed fractional coordinates put the farthest atom 0.43 Å from its measured place. One Cs atom's 2 nearest Cu in the measured crystal lie at a mean of 4.16 Å, and in the relaxed one the same atoms lie at a mean of 4.32 Å. One Cu atom's 3 nearest I in the measured crystal lie at a mean of 2.54 Å, and in the relaxed one the same atoms lie at a mean of 2.60 Å. Either the calculation or the measurement may be at fault, since published coordinates are often much less sure than the cell."], "notes_on_the_results": {"notes": ["Relaxed Cs₃Cu₂I₅: space group Pnma, 40 atoms in the primitive cell, 52.00 Å³ per atom, 3.71 g/cm³", "Neighbours: Cs1 has 7 I at 3.95 to 4.18 Å and 1 Cu at 4.19 Å [1 more I at 5.00 Å]. Cs2 has 9 I at 4.11 to 4.79 Å and 3 Cu (1 at 4.25, 1 at 4.41 and 1 at 4.76 Å). Cu1 has 1 Cu at 2.58 Å and 4 I (2 at 2.63 and 2 at 2.97 Å) [CuI₄ tetrahedron, uneven bonds, angles 101 to 119°]. Cu2 has 1 Cu at 2.58 Å and 3 I at 2.60 Å [CuI₃, with angles of 117 and 124°]. I1 and I3 have 1 Cu at 2.60 to 2.63 Å and 5 Cs at 3.96 to 4.27 Å. I2 has 1 Cu at 2.63 Å and 5 Cs (1 at 4.02, 2 at 4.19 and 2 at 4.73 Å). I4 has 2 Cu at 2.60 and 2.97 Å (55° apart) and 5 Cs at 3.95 to 4.79 Å.", "DFT ends in this structure from a learned potential's guess, which lay near the starting structure.", "Formation energy: −1.082 eV per atom, from bcc Cs (space group Im-3m), fcc Cu (space group Fm-3m) and solid I₂ (space group Cmce).", "Magnetism: no moments survive from a start with parallel spins.", "Band gap (BLYP): 2.17 eV, direct, at Γ. Spin–orbit coupling, which is left out, may narrow this gap. In our tests on 207 iodides, pooled over methods from PBE and r²SCAN to hybrids and G₀W₀, it took 0.2 eV off the gap in the median, and up to 0.5."]}, "run_times": {"this_calculation": ["The learned potential PET-MAD, first guess at the structure, which DFT may not use (40 atoms): 18 s on 4 vCPUs (AMD EPYC).", "BLYP single point (40 atoms, 8 k-points, spin-polarised): 21 s on 16 vCPUs (AMD EPYC).", "BLYP relaxation, 3 runs (40 atoms): from 18 s (8 k-points, 2 steps) to 2.4 min (8 k-points, 11 steps) on 16 vCPUs, summing to 3.2 min.", "BLYP single point with band energies, 2 runs (40 atoms, 8 k-points): 23 s (bands at 6 k-points) and 57 s (bands at 42 k-points) on 16 vCPUs (AMD EPYC).", "Together these used 80 vCPU-minutes."]}}